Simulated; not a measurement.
{"formula": "MoF6", "space_group": "Pnma", "property": "refractive index and optical absorption", "method": {"name": "r²SCAN+rVV10 by independent particles, moved to HSE06's gap, without excitons, local fields, phonons or spin–orbit coupling", "program": "dft", "known_error": "In our tests on three crystals of molecules or rare-gas atoms the refractive index was 6 to 9% too high, partly because their relaxed cells are denser than the measured ones."}, "notes": ["The onsets rest on HSE06's gap, which is too narrow in such crystals, and leave out excitons, which lower a real edge and so take back much of that error, or reverse it. In our two tests, that gap lay 0.3 and 0.4 eV above the measured edge of absorption.", "The remaining notes are on the crystal's structure and ground state.", "In a crystal of molecules, the gap in r²SCAN+rVV10 was typically 35 to 45% narrower than by G₀W₀ in our tests."], "values": {"refractive_index_at_long_wavelengths": 1.72, "electronic_permittivity": 2.97, "refractive_index_at_589_nm": 1.76, "birefringence_at_long_wavelengths": 0.003, "birefringence_at_589_nm": 0.003, "abbe_number": 30, "onset_of_direct_absorption_at_1_per_μm_eV": 5.97, "onset_above_band_gap_eV": 0.12, "onset_of_direct_absorption_at_10_per_μm_eV": 6.07, "direct_absorption_at_589_nm_per_μm": 0, "efficiency_of_an_ideal_solar_cell_0.5_μm_thick_by_direct_absorption_percent": 0.0}, "structure": {"cell": {"a": 9.173, "b": 8.395, "c": 4.865}, "sites": [["Mo", "4c", 0.1269, 0.25, 0.085], ["F", "4c", 0.0094, 0.25, 0.7813], ["F", "4c", 0.2437, 0.25, 0.3907], ["F", "8d", 0.0126, 0.0962, 0.2421], ["F", "8d", 0.2411, 0.0959, 0.9299]], "relaxed_in": "r²SCAN+rVV10", "starting_structure": "a measured one from the Crystallography Open Database"}, "ground_state": {"method": "r²SCAN+rVV10", "program": "dft", "energy_above_hull_meV_per_atom": 0, "magnetic_order": "none"}, "notes_on_the_results": {"notes": ["Every transition is moved up by 1.36 eV, which makes the least direct gap 5.85 eV, as in HSE06. That is also its band gap.", "The transition across r²SCAN+rVV10's least direct gap, at Γ, is forbidden or nearly so: its Kane energy 2|p|²/m is under 0.01 eV. The first transition at that point whose mean Kane energy is 1 eV or more lies 0.55 eV higher.", "The polarisations' onsets lie close together: their spread, from where one reaches 1 per μm to where all do, is 0.03 eV.", "Up to 13 eV, the mean ε₂, smoothed by 0.1 eV, has peaks of 13 at 6.6 eV and 7.7 at 11.5 eV.", "The remaining notes are on the crystal's structure and ground state.", "Its volume ends 6% smaller than in the measured structure from which it began. The calculation leaves out thermal and zero-point expansion."]}, "run_times": {"this_property": ["HSE06 single point with band energies (28 atoms, 16 k-points, bands at 4 k-points): 23 s on 16 vCPUs (AMD EPYC).", "r²SCAN+rVV10 single point with independent-particle optics (28 atoms, 54 k-points, 214 bands, k·p interpolation between the k-points): 69 s on 4 vCPUs (AMD EPYC).", "r²SCAN+rVV10 single point with independent-particle optics (28 atoms, 54 k-points, 1 k-point for the optics, 68 empty bands): 15 s on 16 vCPUs (AMD EPYC).", "Together these used 15 vCPU-minutes."]}}